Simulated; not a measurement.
{"formula": "C3H9SBr", "space_group": "P2_1/m", "property": "band gap under pressure", "method": {"name": "r²SCAN+rVV10, from cells of slightly less and more volume with the shape and atoms relaxed, at 0 K", "program": "dft", "known_error": "In our tests of r²SCAN on nine mostly stiff crystals without moments, the gap's dE/d ln V was on average 1.0 eV from the measured one and its dE/dP 7 meV per GPa, though a soft crystal's error per GPa can be many times that."}, "notes": ["Its molecules, chains or layers are only weakly bound to one another, so the modulus, and any slope per GPa, is rough.", "The remaining notes are on the crystal's structure and ground state.", "In a crystal of molecules, the gap in r²SCAN+rVV10 was typically 35 to 45% narrower than by G₀W₀ in our tests."], "caution": "Some of these results are doubtful; see the notes after them.", "values": {"gap_slope_with_pressure_meV_per_GPa": -117, "gap_slope_with_log_volume_eV": 1.28, "least_direct_gap_slope_with_log_volume_eV": 0.88, "hydrostatic_bulk_modulus_GPa": 11.0}, "structure": {"cell": {"a": 5.593, "b": 7.552, "c": 6.85, "beta": 87.28}, "sites": [["C", "2e", 0.2048, 0.25, 0.3694], ["C", "4f", 0.1758, 0.5668, 0.7763], ["H", "2e", 0.0921, 0.25, 0.5037], ["H", "4f", 0.0643, 0.0519, 0.7823], ["H", "4f", 0.3143, 0.1307, 0.3574], ["H", "4f", 0.2572, 0.5874, 0.6301], ["H", "4f", 0.3088, 0.5624, 0.8873], ["S", "2e", 1.0171, 0.25, 0.1648], ["Br", "2e", 0.6499, 0.25, 0.7435]], "relaxed_in": "r²SCAN+rVV10", "starting_structure": "a measured one from the Crystallography Open Database"}, "ground_state": {"method": "r²SCAN+rVV10", "program": "dft", "energy_above_hull_meV_per_atom": 6, "band_gap_eV": 4.58, "magnetic_order": "none"}, "notes_on_the_results": {"notes": ["With 2% less and more volume (steps of 0.02 in ln V), and the shape and atoms relaxed, the pressure changes by +0.23 and −0.21 GPa, which is a bulk modulus of 11.0 GPa. Each 1% of volume changes a by 0.33%, b by −0.08% and c by 0.71%, and the angles too.", "The r²SCAN+rVV10 gap changes by −27 meV when squeezed and by +25 meV when stretched, so dE/d ln V is 1.28 eV and dE/dP is −117.0 meV per GPa.", "The least direct gap changes by −18 meV when squeezed and by +17 meV when stretched, so its dE/d ln V is 0.88 eV and its dE/dP is −80.5 meV per GPa.", "A slope of under 1 eV in the volume is within the method's error, so even its sign is unsure.", "The remaining notes are on the crystal's structure and ground state.", "Its volume ends 7% smaller than in the measured structure from which it began. The calculation leaves out thermal and zero-point expansion."]}, "run_times": {"this_property": ["r²SCAN+rVV10 relaxation in a fixed cell, 9 runs (28 atoms, 144 k-points): from 6 s (1 step) to 57 s (7 steps) on 16 vCPUs, summing to 3.6 min.", "r²SCAN+rVV10 single point with band energies, 3 runs (28 atoms, 36 k-points): from 4 s to 7 s (both of those: bands at 59 k-points) on 16 vCPUs (AMD EPYC), summing to 15 s.", "Together these used 61 vCPU-minutes."]}}